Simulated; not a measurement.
{"property": "hyperfine couplings of a paramagnetic defect, as ESR and ENDOR would see them", "host": "β-Si₃N₄", "formula": "Si3N4", "defect": "C on a site of Si next to Hf on a site of Si", "symbol": "C_Si–Hf_Si", "charge": 1, "spin_S": "1/2", "method": "Every coupling is calculated by DFT, and not measured, in the plane-wave PAW program VASP 6.6.1 (a patched build), with the tensors as in Szász, Hornos, Marsman and Gali (Phys. Rev. B 88, 075202). Each is under its method's name: the screened hybrid HSE06; DD-PBE0, an unscreened hybrid with a share of 1/ε∞ = 0.248 of exact exchange (with ε∞ from r²SCAN in our DFT code); the meta-GGA r²SCAN; or the GGA PBEsol. With less exact exchange a trapped carrier tends to spread further. The cell has 168 sites, on r²SCAN's lattice from our DFT code, with the Γ point alone, a cutoff of 400 eV and the PAW files C, Hf_sv, N and Si_GW. The starting structure and the spin came from an earlier search over sites, shapes and spins, in r²SCAN and HSE06 in our DFT code. HSE06 relaxed it at that spin, aiming at forces under 0.05 eV/Å. Each method was then made self-consistent at that one structure and spin, from HSE06's orbitals. The contact term includes VASP's perturbative term for the core's polarisation at C and N, which VASP finds with a GGA's potential in every method. It leaves out the frozen core's polarisation at Hf and Si. No quadrupole coupling is given for Hf, as the field gradient there depends too much on the PAW file or on spin–orbit coupling. The calculation is scalar-relativistic, with no spin–orbit coupling, and so has no g shift and no orbital term. It has no vibrations either. Nuclear spins, moments and abundances are from EasySpin's table, after Stone (IAEA INDC(NDS)-0658 and 0650).", "lab_check": "For nuclei other than transition-metal guests' own, the method passed its check against 73 measured couplings of 45 centres: HSE06's median error in a coupling's size was 7%, with 65 within 30%. DD-PBE0's was 7%, r²SCAN's 10% and PBEsol's 19%. HSE06's median error in 16 measured quadrupole couplings' sizes was 8%, and 58 of 71 centres had the point group of their source's model. Signs weren't checked, and many of the measured values were read from abstracts or from others' tables. Another 8 measured centres have no finished calculation.", "known_error": "In tests in HSE06 on a few centres, the largest coupling of the atom with the most spin changed by up to 7% in a cell twice as large (5 centres, in SiC, AlN, Si₃N₄ and HfO₂), by up to 3% with a higher cutoff and finer grids (9 centres), and by under 1% when relaxed further (10). In the first two of those tests, weaker couplings changed by up to 11% and 6%. All of those were at the Γ point. For five more centres in smaller cells of InGaZnO₄, In₂O₃ and ZnO, three of them at a mean-value point, the higher cutoff and finer grids changed none by over 4%. In narrower gaps the spin reaches further, and the errors are larger: for Se⁺ in Si, in PBEsol, 512 sites on a mesh changed the nearest Si's coupling by about 20%, and a weaker one by over a factor of two. Each PAW file was tested on a few small radicals or free ions, against all-electron X2C in PySCF in the same functional, with the coupling's operator by our own code. Each isotope below has VASP's error in a for the worst test with s-like spin, and for the worst with pure p or d spin, whose a comes from polarisation alone, where there was such a test. Those errors are percentages of the all-electron HSE06 value, and a positive one lies on the side away from zero. With p or d spin, much of r²SCAN's and PBEsol's difference from HSE06 in a is this error in the core's treatment, so b and the atoms' spins compare the functionals more fairly. The field gradients weren't tested in that way. Quadrupole couplings of B, Zn, Ga, Ge and In may be somewhat off. Searching 61 defects again, with three times the random moves, found a lower state at 7 of their 183 stable charges (4%).", "definitions": "Couplings are for H = S·A·I, with the state's whole spin S, and include the sign of the isotope's magnetic moment. The isotropic part a is the contact term. The axial part b is half of the dipolar principal value of largest size, so an axial tensor has a + 2b along its axis and a − b across it. At g = 2, 28.0 MHz splits a line by 1 mT. Vzz is the electric field gradient's principal value of largest size, and η is |Vxx − Vyy|/|Vzz|. In the methods other than HSE06, b and Vzz are from the principal values whose axes lie nearest to HSE06's. An atom's spin is the net spin, in electrons, of all the space that is nearer to it than to any other atom, so a vacancy's is shared among its neighbours. The parts by angular momentum are those within its PAW sphere, which misses much of a diffuse orbital and can take in some of a neighbour's. Places are in Å from the defect's middle. They and the axes are in the Cartesian frame of the primitive cell below. A small v is a vacancy.", "structure_in_HSE06": {"in_words": "One C lies 0.82 Å from a 4-fold site of Si, with 3 N at 1.34 to 1.39 Å. One Hf lies on a 4-fold site of Si, with 5 N at 1.99 to 2.78 Å. Those two atoms are 3.02 Å apart.", "atoms_as_element_x_y_z_spin": ["C -0.41 0.13 1.45 0.00", "Hf 0.41 -0.13 -1.45 0.00", "N -0.12 0.79 0.31 0.00", "N -0.03 0.67 2.66 0.00", "N -1.12 -1.06 1.36 0.00", "N -1.18 -1.32 -1.61 0.00", "N 1.88 -1.48 -1.49 0.11", "N 0.29 0.78 -3.22 0.00", "N 1.78 -1.38 1.18 0.76"]}, "spin_on_all_atoms_by_element": {"HSE06": {"C": 0.0, "Hf": -0.01, "N": 0.98, "Si": 0.02}, "DD-PBE0": {"C": 0.0, "Hf": -0.01, "N": 0.98, "Si": 0.02}, "r²SCAN": {"C": 0.0, "Hf": 0.0, "N": 0.99, "Si": 0.01}, "PBEsol": {"C": 0.0, "Hf": 0.0, "N": 0.97, "Si": 0.03}}, "isotopes": {"¹⁷⁷Hf": {"I": "7/2", "γ/2π_MHz/T": 1.728, "Q_barn": 3.37, "natural_abundance_percent": 18.6, "tests_on_radicals": {"with pure d spin": "none", "with s-like spin": {"all_electron_a_in_HSE06_MHz": 511, "VASP's_error_percent": {"HSE06": 10, "r²SCAN": 10, "PBEsol": 12}}, "VASP's_error_in_b_in_HSE06_percent": -7}}, "¹³C": {"I": "1/2", "γ/2π_MHz/T": 10.708, "natural_abundance_percent": 1.07, "tests_on_radicals": {"with s-like spin": {"all_electron_a_in_HSE06_MHz": 288, "VASP's_error_percent": {"HSE06": 1, "r²SCAN": 9, "PBEsol": 5}}, "with pure p spin": {"all_electron_a_in_HSE06_MHz": 83.2, "VASP's_error_percent": {"HSE06": 5, "r²SCAN": 40, "PBEsol": 19}}, "VASP's_error_in_b_in_HSE06_percent": 3}}, "¹⁴N": {"I": "1", "γ/2π_MHz/T": 3.078, "Q_barn": 0.02044, "natural_abundance_percent": 99.632, "tests_on_radicals": {"with s-like spin": {"all_electron_a_in_HSE06_MHz": 127, "VASP's_error_percent": {"HSE06": 2, "r²SCAN": 13, "PBEsol": 5}}, "with pure p spin": {"all_electron_a_in_HSE06_MHz": 26.2, "VASP's_error_percent": {"HSE06": 6, "r²SCAN": 67, "PBEsol": 22}}, "VASP's_error_in_b_in_HSE06_percent": 3}}, "²⁹Si": {"I": "1/2", "γ/2π_MHz/T": -8.465, "natural_abundance_percent": 4.6832, "tests_on_radicals": {"with s-like spin": {"all_electron_a_in_HSE06_MHz": -416, "VASP's_error_percent": {"HSE06": 1, "r²SCAN": -5, "PBEsol": 2}}, "with pure p spin": {"all_electron_a_in_HSE06_MHz": -145, "VASP's_error_percent": {"HSE06": 3, "r²SCAN": -15, "PBEsol": 8}}, "VASP's_error_in_b_in_HSE06_percent": -1}}}, "about_the_shells": "No symmetry was imposed on the runs. The approximate point group has those of the crystal's operations that keep the nearby atoms within 0.07 Å (0.2 Å in a flexible network, if its bonds match), and the main spins and their couplings within 15%, in HSE06 or on a mesh if one was run. Spins and tensors are averaged over it, since the supercell and its k-point often have less symmetry than the defect. Where they split like nuclei by more than that, the group found is too low. A shell is the nuclei of one element that lie about as far from the defect's middle and whose principal values match within about 5% of the largest, by symmetry or by chance. Its values are their mean, and its place, neighbours and axis are those of one of them. Only the defect's own atoms, those with the most spin and the most strongly coupled are given, and none that lies nearly as close to the defect's image in the next cell. The values are for one frozen structure, whose spin can be gathered on fewer atoms than ESR finds. A real centre that hops or tunnels between like distortions shows their average, and one on another of the host's sites may differ.", "approximate_point_group": "C1", "shells": [{"nucleus": "¹⁷⁷Hf", "count": 1, "role": "the defect's own", "place_Å": "0.41 -0.13 -1.45", "from_the_nearest_atom_with_the_most_spin_Å": 3.22, "neighbours": "5 N at 1.99 to 2.78 Å", "spin_on_each_atom": {"HSE06": -0.005, "DD-PBE0": -0.005, "r²SCAN": -0.004, "PBEsol": -0.002}, "spin_in_its_sphere_in_HSE06": {"d": -0.003}, "isotropic_a_MHz": {"HSE06": -6.19, "DD-PBE0": -6.16, "r²SCAN": -6.53, "PBEsol": -6.35}, "axial_b_MHz": {"HSE06": -0.41, "DD-PBE0": -0.42, "r²SCAN": -0.38, "PBEsol": -0.24}, "principal_values_in_HSE06_MHz": [-7.0, -5.9, -5.65], "axis_of_b_in_HSE06": "0.33 -0.33 0.89"}, {"nucleus": "¹³C", "count": 1, "role": "the defect's own", "place_Å": "-0.41 0.13 1.45", "from_the_nearest_atom_with_the_most_spin_Å": 2.67, "neighbours": "3 N at 1.34 to 1.39 Å", "spin_on_each_atom": {"HSE06": 0.0, "DD-PBE0": 0.0, "r²SCAN": 0.0, "PBEsol": 0.0}, "isotropic_a_MHz": {"HSE06": 0.07, "DD-PBE0": 0.06, "r²SCAN": 0.24, "PBEsol": 0.11}, "core's_part_of_a_in_HSE06_MHz": -0.06, "axial_b_MHz": {"HSE06": 0.77, "DD-PBE0": 0.77, "r²SCAN": 0.78, "PBEsol": 0.71}, "principal_values_in_HSE06_MHz": [1.61, -0.78, -0.61], "axis_of_b_in_HSE06": "0.81 -0.58 -0.07"}, {"nucleus": "¹⁴N", "count": 1, "role": "the one with the most spin in HSE06", "place_Å": "1.78 -1.38 1.18", "neighbours": "2 Si at 1.73 Å", "spin_on_each_atom": {"HSE06": 0.76, "DD-PBE0": 0.762, "r²SCAN": 0.729, "PBEsol": 0.63}, "spin_in_its_sphere_in_HSE06": {"s": 0.018, "p": 0.497}, "isotropic_a_MHz": {"HSE06": 24.3, "DD-PBE0": 23.9, "r²SCAN": 46.0, "PBEsol": 17.1}, "core's_part_of_a_in_HSE06_MHz": -36.1, "axial_b_MHz": {"HSE06": 36.4, "DD-PBE0": 36.5, "r²SCAN": 35.7, "PBEsol": 30.0}, "principal_values_in_HSE06_MHz": [97.1, -12.5, -11.8], "axis_of_b_in_HSE06": "-0.08 0.07 0.99", "quadrupole_coupling_eQVzz/h_MHz": {"HSE06": 4.95, "DD-PBE0": 4.96, "r²SCAN": 4.69, "PBEsol": 3.97}, "η_in_HSE06": 0.62}, {"nucleus": "²⁹Si", "count": 1, "place_Å": "3.33 -0.63 1.28", "from_the_nearest_atom_with_the_most_spin_Å": 1.73, "neighbours": "4 N at 1.73 Å", "spin_on_each_atom": {"HSE06": 0.008, "DD-PBE0": 0.008, "r²SCAN": 0.005, "PBEsol": 0.009}, "spin_in_its_sphere_in_HSE06": {"s": -0.003, "p": -0.006, "d": 0.009}, "isotropic_a_MHz": {"HSE06": 31.0, "DD-PBE0": 30.9, "r²SCAN": 31.0, "PBEsol": 24.2}, "axial_b_MHz": {"HSE06": 0.57, "DD-PBE0": 0.57, "r²SCAN": 0.49, "PBEsol": 0.7}, "principal_values_in_HSE06_MHz": [32.2, 30.9, 30.0], "axis_of_b_in_HSE06": "-0.22 0.97 -0.10"}, {"nucleus": "²⁹Si", "count": 1, "place_Å": "1.52 -3.09 1.27", "from_the_nearest_atom_with_the_most_spin_Å": 1.73, "neighbours": "4 N at 1.73 to 1.74 Å", "spin_on_each_atom": {"HSE06": 0.009, "DD-PBE0": 0.009, "r²SCAN": 0.006, "PBEsol": 0.01}, "spin_in_its_sphere_in_HSE06": {"s": -0.003, "p": -0.005, "d": 0.009}, "isotropic_a_MHz": {"HSE06": 29.6, "DD-PBE0": 29.5, "r²SCAN": 29.7, "PBEsol": 22.7}, "axial_b_MHz": {"HSE06": 0.66, "DD-PBE0": 0.66, "r²SCAN": 0.66, "PBEsol": 0.74}, "principal_values_in_HSE06_MHz": [30.9, 29.5, 28.3]}, {"nucleus": "¹⁴N", "count": 1, "place_Å": "1.88 -1.48 -1.49", "from_the_nearest_atom_with_the_most_spin_Å": 2.67, "neighbours": "2 Si at 1.70 to 1.71 Å and 1 Hf at 1.99 Å", "spin_on_each_atom": {"HSE06": 0.115, "DD-PBE0": 0.114, "r²SCAN": 0.126, "PBEsol": 0.152}, "spin_in_its_sphere_in_HSE06": {"s": 0.005, "p": 0.083}, "isotropic_a_MHz": {"HSE06": 10.4, "DD-PBE0": 10.3, "r²SCAN": 13.2, "PBEsol": 8.04}, "core's_part_of_a_in_HSE06_MHz": -6.25, "axial_b_MHz": {"HSE06": 6.46, "DD-PBE0": 6.41, "r²SCAN": 7.07, "PBEsol": 7.91}, "principal_values_in_HSE06_MHz": [23.3, 4.0, 3.91], "axis_of_b_in_HSE06": "-0.01 0.02 1.00", "quadrupole_coupling_eQVzz/h_MHz": {"HSE06": 1.09, "DD-PBE0": 1.1, "r²SCAN": 1.04, "PBEsol": 0.89}, "η_in_HSE06": 0.99}, {"nucleus": "¹⁴N", "count": 1, "place_Å": "1.66 -1.29 4.07", "from_the_nearest_atom_with_the_most_spin_Å": 2.89, "neighbours": "3 Si at 1.74 to 1.75 Å", "spin_on_each_atom": {"HSE06": 0.046, "DD-PBE0": 0.046, "r²SCAN": 0.053, "PBEsol": 0.064}, "spin_in_its_sphere_in_HSE06": {"s": 0.002, "p": 0.033}, "isotropic_a_MHz": {"HSE06": 4.26, "DD-PBE0": 4.23, "r²SCAN": 5.59, "PBEsol": 3.43}, "core's_part_of_a_in_HSE06_MHz": -2.55, "axial_b_MHz": {"HSE06": 2.74, "DD-PBE0": 2.73, "r²SCAN": 3.14, "PBEsol": 3.44}, "principal_values_in_HSE06_MHz": [9.74, 1.53, 1.52], "axis_of_b_in_HSE06": "-0.04 0.02 1.00", "quadrupole_coupling_eQVzz/h_MHz": {"HSE06": -1.96, "DD-PBE0": -1.96, "r²SCAN": -1.87, "PBEsol": -1.67}, "η_in_HSE06": 0.21}, {"nucleus": "²⁹Si", "count": 1, "place_Å": "3.37 -0.67 -1.60", "from_the_nearest_atom_with_the_most_spin_Å": 3.28, "neighbours": "4 N at 1.70 to 1.77 Å", "spin_on_each_atom": {"HSE06": 0.001, "DD-PBE0": 0.001, "r²SCAN": 0.001, "PBEsol": 0.003}, "spin_in_its_sphere_in_HSE06": {"s": -0.001, "d": 0.002}, "isotropic_a_MHz": {"HSE06": 4.74, "DD-PBE0": 4.7, "r²SCAN": 5.47, "PBEsol": 5.03}, "axial_b_MHz": {"HSE06": -0.69, "DD-PBE0": -0.69, "r²SCAN": -0.71, "PBEsol": -0.64}, "principal_values_in_HSE06_MHz": [5.5, 5.36, 3.36], "axis_of_b_in_HSE06": "-0.44 -0.32 0.84"}], "agreement_between_methods": {"about": "Each is against HSE06. The overlap is 1 − Σ|s − s′|/Σ(|s| + |s′|) over all atoms, and is 1 where their spins are the same. The counts and the mean are over the shells above that have a principal value of 5 MHz or more in HSE06, and the mean is of the changes' sizes, in the principal value whose axis lies nearest to that of HSE06's largest. DD-PBE0 has nearly HSE06's share of exact exchange in this host, so their agreement is little test.", "DD-PBE0": {"overlap_of_the_atoms'_spins": 1.0, "shells_with_the_same_sign_of_a": "7 of 7", "same_strongest_shell": true, "mean_change_in_the_largest_principal_value_percent": 0}, "r²SCAN": {"overlap_of_the_atoms'_spins": 0.96, "shells_with_the_same_sign_of_a": "7 of 7", "same_strongest_shell": true, "mean_change_in_the_largest_principal_value_percent": 11}, "PBEsol": {"overlap_of_the_atoms'_spins": 0.87, "shells_with_the_same_sign_of_a": "7 of 7", "same_strongest_shell": true, "mean_change_in_the_largest_principal_value_percent": 11}}, "host_crystal": {"space_group": "P6_3/m", "primitive_cell_Å": ["0.0000 0.0000 -2.9061", "3.8027 -6.5865 0.0000", "-7.6055 0.0000 0.0000"], "supercell_matrix": [[0, 2, 1], [0, 1, -1], [-4, -1, 0]], "nearest_image_Å": 13.2}, "run_times": ["a rough start in PBEsol or PBEsol+U, an HSE06 relaxation, and the couplings in HSE06 and then in the three other methods, in VASP (168 atoms): 4,699 s on 16 vCPUs (AMD EPYC)."]}